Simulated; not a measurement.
{"formula": "SrAl2O4", "space_group": "P6_3", "property": "second-order optical susceptibility", "method": {"name": "r²SCAN perturbation theory to third order, for the electrons at low frequency with the ions held", "program": "The DFT code, with our own scripts for the figures over directions", "known_error": "In our tests on 17 crystals with gaps over 1.5 eV in r²SCAN, a main entry was typically 15% from the one measured with infrared light and at worst 3 times it, in NaNO₂, and small entries were far rougher."}, "notes": ["The response has local fields but no excitons, and keeps r²SCAN's own gap, which is about 4.8 eV on its k-mesh, though a mesh can miss the band edges.", "d is half of χ⁽²⁾, in Voigt's notation with x along a and z along c. Symmetry, and Kleinman's at low frequency, gives the entries that aren't listed, and all change sign in the inverted crystal.", "A powder's d is Kurtz and Perry's root mean square over orientations, which ignores phase matching. The largest d is a size, without its sign.", "Miller's ratio is the powder's d over the cube of the mean linear susceptibility.", "The remaining notes are on the crystal's structure and ground state.", "A real form can lie above another if it is made at high pressure or temperature. DFT can also misrank two forms, as r²SCAN puts rutile above anatase, and hcp Co above bcc.", "The gap in r²SCAN is typically 20 to 30% too narrow, by our tests."], "caution": "The crystal's structure or ground state is in some doubt; see the notes after the results.", "structure": {"cell": {"a": 8.903, "c": 8.402}, "sites": [["Sr", "2a", 0, 0, 0], ["Sr", "2b", "1/3", "2/3", 0.0166], ["Sr", "2b", "1/3", "2/3", 0.4787], ["Al", "6c", 0.016, 0.3392, 0.3125], ["Al", "6c", 0.02, 0.3364, 0.7049], ["O", "6c", 0.0937, 0.5515, 0.2401], ["O", "6c", 0.0945, 0.3676, 0.5083], ["O", "6c", 0.1112, 0.2309, 0.2207], ["O", "6c", 0.2083, 0.4183, 0.8214]], "relaxed_in": "r²SCAN", "starting_structure": "a calculated one from the Materials Project"}, "values": {"powder_d_pm_per_V": 0.05, "largest_d_with_pump_and_harmonic_polarised_alike_pm_per_V": 0.13, "light_polarised_for_that_d": "along c", "d_pm_per_V": {"d33": -0.13, "d31": 0.02}, "refractive_indices_for_light_polarised": {"across c": 1.664, "along c": 1.653}, "miller_ratio_pm_per_V": 0.01}, "measured": ["Measured on Sr(AlO2)2 (P21): refractive index 1.649 (at 589 nm, least principal value).", "Measured on Sr(AlO2)2 (P21): refractive index 1.663 (at 589 nm, greatest principal value)."], "ground_state": {"method": "r²SCAN", "program": "dft", "energy_above_hull_meV_per_atom": 7, "magnetic_order": "none"}, "notes_on_the_results": {"notes": ["The remaining notes are on the crystal's structure and ground state.", "The crystal lies 7 meV per atom above another structure of this formula, a measured one (COD 2002284) in space group P2_1."]}, "run_times": {"this_property": ["r²SCAN DFPT Raman tensors and χ⁽²⁾ with their ground state (42 atoms, 2×2×2 k-mesh, 4×4×4 k-mesh for the field's response in a reduced basis): 23 min on 16 vCPUs (AMD EPYC)."]}}